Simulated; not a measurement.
{"kind": "a ferroelectric domain wall's energy and its barrier to moving", "material": "HfO₂", "phase": "the polar orthorhombic phase (Pca2₁), with its long axis a, its polar and spacer layers of oxygen stacked along b, and its polar axis c. Its non-polar parent is taken as the cubic fluorite", "condition": "on its own relaxed lattice", "wall": "180° wall on (100), with the tetragonal pattern kept and the polar layers in register", "domains": "B is A under the operation (−a,b,−c) about a cation's site of the cubic fluorite. The tetragonal pattern is the oxygen columns' alternating shift along a.", "route": "As the wall moves, each oxygen stays within its own tetrahedron of cations.", "method": "Plane-wave PAW DFT at 0 K, with no applied field and no zero-point energy, in our DFT code, whose builds are named with the runs below. The main method is r²SCAN+rVV10, on whose forces the structures were relaxed. The periodic cell has 120 sites and two walls, and is 52 Å long. Its first two vectors are the single domain's, and its third was free. The two domains were joined at a plane and relaxed, from 1 start. The learned potential PET-MAD then relaxed 15 shaken or shifted copies of one wall, and found no other low form that passed our tests. The step is a climbing elastic band of 9 images, on which one wall moves by 2.62 Å to its next like place, everywhere at once. PET-MAD relaxed 6 starting paths, and DFT 2 of them, with steps that the potential proposed. For those starts and steps, a rough term for long-range electric fields was added to the potential. All that was done again in r²SCAN and PBEsol, each from its own relaxed crystal. The values in LDA and HSE06 are single points on the main method's structures, stretched to each one's own lattice, which tend to agree better than separate relaxations would. Our DFT code's energies are on a 4×4×1 k-mesh through Γ, where the relaxations had it shifted, at a cutoff of 540 eV (510 in HSE06). Its search for lower electronic states was on for each of those points, which were closed shells, without spin. A real wall moves far more easily, by small nuclei and with the help of heat.", "numerical_checks": "In a few early wurtzites and PbTiO₃, VASP's wall energies and barriers on the same structures lay within 3% of these. In 19 walls a search three times as wide changed no energy by over 0.1%, and lowered no barrier by over 3.4 mJ/m² (7%). In short cells of 17 wurtzites and PbTiO₃ the RPA's wall energies lay 3 to 14% over r²SCAN's, and its barriers within 9%. In AgI, CuI and CuBr its energies were 25 to 290% higher, and its barriers up to 41%. In nine fluorites its energies lay within 3%, but for the Pbca wall's, which were about 10 mJ/m² (35 to 71%) lower, and its barriers were up to 54% higher. In longer cells GaN's values moved by under 1%, and the energy and barrier of PbTiO₃'s 90° wall by 1.5 and 11%.", "series": ["Domain walls in HfO₂, on its own relaxed lattice, changing the wall", "The 180° wall on (100), with the tetragonal pattern kept and the polar layers in register, moving so that each oxygen stays within its own tetrahedron of cations, in bulk HfO₂ that is strained across its polar axis, changing the biaxial strain", "The 180° wall on (100), with the tetragonal pattern kept and the polar layers in register, moving so that each oxygen stays within its own tetrahedron of cations, in bulk HfO₂ that is strained across its polar axis, changing the strain along a", "The 180° wall on (100), with the tetragonal pattern kept and the polar layers in register, moving so that each oxygen stays within its own tetrahedron of cations, in bulk HfO₂ that is strained across its polar axis, changing the strain along b", "The 180° wall on (100), with the tetragonal pattern kept and the polar layers in register, moving so that each oxygen stays within its own tetrahedron of cations, in crystals of the fluorite family on their own lattices, changing the crystal"], "lab_check": "No measured wall energy, barrier or binding energy was found for HfO₂ or ZrO₂, so these values are unchecked. Of the first twelve 180° walls calculated in Hf₀.₅Zr₀.₅O₂, the main method's lowest is the one that is locally Pbca, which is the one that has been imaged (PMC8814215). That is a weak test, since earlier calculations agree. A preprint's line scans find more La at two of HfO₂'s walls than in the domains (arXiv:2603.15041), and our mark, set beforehand, was that La paired with a vacancy binds by over 0.05 eV at more than half of the walls. It does so at four of the six that were calculated, one of them by only 0.07 eV, and the other two give no binding, since the vacancy hops. That too is weak, as it tests only a sign, and our rule for telling a hop was settled after those runs.", "wall_energy_mJ_per_m2": {"r²SCAN+rVV10": 275.9, "r²SCAN": 247.8, "PBEsol": 239.3, "LDA": 265.4, "HSE06": 219.9}, "barrier_to_one_step_mJ_per_m2": {"r²SCAN+rVV10": 112.8, "r²SCAN": 116.1, "PBEsol": 117.4, "LDA": 119.0, "HSE06": 118.9}, "agreement": "The methods agree on the sign of the wall's energy, and span 20% of the largest value. The methods agree on the sign of the barrier, and span 5% of the largest value.", "frame": "The wall lies in the xy plane, with the domain A above it and B below, and a step moves it upwards, so that B grows. From the non-polar parent, A's cations are shifted against its anions towards +x, and B's towards −x, and at a 90° wall both towards +z as well. A row is a line of atoms along x.", "in_r²SCAN+rVV10": {"single_domain": {"lattice_Å": {"a": 5.231, "b": 5.018, "c": 5.043}, "change_of_polarisation_as_the_wall_passes_by_Berry_phases_µC_per_cm2": 108.0}, "expansion_across_the_wall_pm": 2, "offset_of_A's_cation_lattice_from_B's_along_x_and_y_pm": [37, 33], "rows_across_the_wall": {"columns": "element, height above the wall (Å), shift along x (Å) from the middle of its four cations in the cubic parent", "rows": ["O -7.8 0.564", "O -7.8 0.004", "O -5.2 0.549", "O -5.2 0.003", "O -2.6 0.464", "O -2.6 0.004", "O 0.0 0.001", "O 0.0 0.000", "O 2.6 -0.464", "O 2.6 -0.004", "O 5.2 -0.548", "O 5.2 -0.003", "O 7.9 -0.564", "O 7.9 -0.004"]}, "bonds_and_charges": {"about": "An ion's neighbours are the counter-ions within 1.27 times the mean of its three shortest bonds.", "in_a_domain": {"O": {"least_and_most_Bader_charge": [-1.37, -1.36]}, "Hf": {"ions_by_number_of_neighbours": {"7": 4}, "shortest_mean_longest_bond_Å": [2.028, 2.143, 2.226], "least_and_most_Bader_charge": [2.73, 2.73]}}, "within_2.9_Å_of_the_wall": {"O": {"least_and_most_Bader_charge": [-1.38, -1.35]}, "Hf": {"ions_by_number_of_neighbours": {"7": 4}, "shortest_mean_longest_bond_Å": [2.021, 2.138, 2.277], "least_and_most_Bader_charge": [2.73, 2.73]}}, "the_same_at_the_top_of_the_step": {"Hf": {"ions_by_number_of_neighbours": {"6": 1, "7": 4, "8": 1}, "shortest_mean_longest_bond_Å": [2.014, 2.148, 2.341], "least_and_most_Bader_charge": [2.72, 2.75]}, "O": {"least_and_most_Bader_charge": [-1.37, -1.35]}}}, "step": {"wall's_area_in_the_cell_Å2": 25.3, "images'_energies_meV": [0, 10, 33, 90, 157, 178, 152, 79, 30, 9, 0], "share_of_the_step's_dipole_by_formal_charges": [0.0, 0.0, 0.04, 0.15, 0.31, 0.49, 0.7, 0.87, 0.96, 0.99, 1.0], "furthest_move": "O, by 0.76 Å"}}, "in_r²SCAN": {"lattice_Å": {"a": 5.246, "b": 5.03, "c": 5.059}, "change_of_polarisation_as_the_wall_passes_by_Berry_phases_µC_per_cm2": 104.2}, "in_PBEsol": {"lattice_Å": {"a": 5.228, "b": 5.018, "c": 5.042}, "change_of_polarisation_as_the_wall_passes_by_Berry_phases_µC_per_cm2": 108.7}, "beyond_DFT": {"about": "Single points in a shorter cell, of 60 atoms, on the main method's structures and lattice. The RPA is on r²SCAN's orbitals, at 570 eV with a screening cutoff of 400 eV, and its convergence wasn't tested. Our DFT code warned of nothing.", "wall_energy_and_barrier_mJ_per_m2": {"RPA": [269, 115], "r²SCAN": [262, 111]}}, "band_edges": {"about": "On the k-mesh, with the potentials lined up in the middles of the domains.", "r²SCAN+rVV10": {"gap_of_a_single_domain_eV": 4.974, "gap_of_the_cell_with_walls_eV": 4.817, "shifts_of_its_valence_and_conduction_edges_eV": [0.06, -0.1]}, "HSE06": {"gap_of_a_single_domain_eV": 6.103, "gap_of_the_cell_with_walls_eV": 5.977, "shifts_of_its_valence_and_conduction_edges_eV": [0.06, -0.07]}}, "structure_in_r²SCAN+rVV10": {"about": "The atoms within 5.5 Å of the plane where the domains were joined, in Å.", "cell": [[5.043, 0.0, 0.0], [0.0, 5.018, 0.0], [0.0, 0.0, 52.359]], "atoms": ["O 1.073 3.793 -5.332", "O 3.597 3.786 -5.133", "O 1.613 1.432 -4.655", "Hf -0.187 2.413 -4.095", "Hf 2.324 -0.241 -3.761", "O 1.076 3.412 -2.727", "O 3.604 3.389 -2.497", "O 1.502 0.819 -2.095", "O 4.098 0.753 -3.201", "Hf -0.159 -0.272 -1.477", "Hf 2.323 2.426 -1.141", "O 1.250 3.898 -0.117", "O 3.792 3.628 0.117", "O 1.311 1.440 0.497", "O 3.732 1.069 -0.498", "Hf 0.158 2.781 1.476", "Hf 2.719 0.082 1.141", "O 1.438 4.137 2.497", "O 3.965 4.113 2.727", "O 0.944 1.755 3.201", "O 3.540 1.689 2.095", "Hf 0.185 0.095 4.095", "Hf 2.717 2.749 3.761", "O 1.445 3.739 5.133", "O 3.968 3.733 5.332", "O 3.428 1.077 4.655"]}, "run_times": ["r²SCAN+rVV10 relaxation of the unit cell in our DFT code, with starts or steps proposed by the learned potential PET-MAD, and its Berry phases (12 atoms): 73 s on 8 vCPUs (AMD EPYC).", "r²SCAN+rVV10 relaxations and elastic bands of a clean wall in our DFT code, with starts or steps proposed by the learned potential PET-MAD and a rough term for long-range fields, 2 runs (60 to 120 atoms): 967 to 6,333 s each on 16 vCPUs (AMD EPYC).", "r²SCAN+rVV10 single points in our DFT code, with a search for lower electronic states (120 atoms): 1,158 s on 16 vCPUs (AMD EPYC).", "LDA relaxation of the unit cell in our DFT code, with starts or steps proposed by the learned potential PET-MAD, and its Berry phases (12 atoms): 55 s on 8 vCPUs (AMD EPYC).", "LDA single points in our DFT code, with a search for lower electronic states (120 atoms): 250 s on 16 vCPUs (AMD EPYC).", "HSE06 relaxation of the unit cell in our DFT code, with starts or steps proposed by the learned potential PET-MAD (12 atoms): 63 s on 8 vCPUs (AMD EPYC).", "HSE06 single points in our DFT code, with a search for lower electronic states (120 atoms): 145 s on one H200.", "r²SCAN relaxation of the unit cell in our DFT code, with starts or steps proposed by the learned potential PET-MAD, and its Berry phases (12 atoms): 61 s on 8 vCPUs (AMD EPYC).", "r²SCAN relaxations and elastic bands of a clean wall in our DFT code, with starts or steps proposed by the learned potential PET-MAD and a rough term for long-range fields (120 atoms): 5,698 s on 16 vCPUs (AMD EPYC).", "r²SCAN single points in our DFT code, with a search for lower electronic states (120 atoms): 998 s on 16 vCPUs (AMD EPYC).", "PBEsol relaxation of the unit cell in our DFT code, with starts or steps proposed by the learned potential PET-MAD, and its Berry phases (12 atoms): 63 s on 8 vCPUs (AMD EPYC).", "PBEsol relaxations and elastic bands of a clean wall in our DFT code, with starts or steps proposed by the learned potential PET-MAD and a rough term for long-range fields (120 atoms): 2,507 s on 16 vCPUs (AMD EPYC).", "PBEsol single points in our DFT code, with a search for lower electronic states (120 atoms): 262 s on 16 vCPUs (AMD EPYC).", "single point with r²SCAN, then the RPA, in our DFT code, 3 runs (60 atoms): 97 to 107 s each on one H200."]}